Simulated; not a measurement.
{"formula": "Ba2LaWO6", "space_group": "C2/m", "property": "a calculation that gave no result", "of": {"calculation": "magnetocrystalline anisotropy", "settings": {"functional": "r2SCAN", "self-consistent": false}}, "method": {"name": "magnetocrystalline anisotropy, for the crystal as relaxed in r²SCAN+U (U = 3 eV on W)", "program": "dft"}, "notes": ["The remaining notes are on the crystal's structure and ground state.", "The gap in r²SCAN+U may be too narrow, but a U on Mo or W can also open a gap in a crystal that is really a metal.", "The magnetic orders were compared without spin–orbit coupling, which is strong on W, and can change which is lowest.", "r²SCAN+U can choose the wrong magnetic order, or give one to a crystal that really has none.", "A U can give moments to a compound with one d electron that really has none, as it does the metal SrVO₃, and VO₂, whose ions really pair."], "caution": "The crystal's structure or ground state is in some doubt; see the notes after the results.", "structure": {"cell": {"a": 10.447, "b": 6.116, "c": 6.171, "beta": 125.48}, "sites": [["Ba", "4i", 0.2473, 0, 0.7378], ["La", "2a", 0, 0, 0], ["W", "2d", 0, 0.5, 0.5], ["O", "4i", 0.2801, 0, 0.2124], ["O", "8j", 0.038, 0.2669, 0.3101]], "relaxed_in": "r²SCAN+U (U = 3 eV on W)", "starting_structure": "a calculated one from the Alexandria database"}, "ground_state": {"method": "r²SCAN+U", "program": "dft", "energy_above_hull_meV_per_atom": 29, "magnetic_order": "antiferromagnetic"}, "notes_on_the_results": {"notes": ["The anisotropy is not settled, since r²SCAN loses the gap that the crystal has in its ground state; and since the spins' response to spin–orbit coupling could not be solved in second variation. The finest k-mesh has 108 points, with a smearing of 0.1 eV.", "The remaining notes are on the crystal's structure and ground state.", "The lowest calculated mixture of competing phases rests on the fitted energy of W, with which that metal's compounds are usually off by 0.1 eV for each of its atoms, and seldom by over 0.3. Alloys and other metal-rich compounds of W are left out in r²SCAN+U, and one of them might lower the mixture."]}, "run_times": {"this_calculation": ["r²SCAN single point with force-theorem magnetic anisotropy, stopped by an error (20 atoms, 32 k-points, spin-polarised): 97 s on 16 vCPUs (Intel Xeon).", "r²SCAN single point, 2 runs (20 atoms, spin-polarised): 28 s (32 k-points) and 59 s (108 k-points) on 16 vCPUs (AMD EPYC).", "pymatgen, Ewald sums of magnetic dipoles: 2 s on 4 vCPUs (Intel Xeon).", "Together these used 49 vCPU-minutes."]}}